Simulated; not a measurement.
{"formula": "Ti4Fe3Ni", "space_group": "Pmmm", "property": "relaxed structure and formation energy", "method": {"name": "r²SCAN", "program": "dft", "known_error": "On magnetic metals in our tests, it missed measured formation enthalpies by 0.08 eV per atom and volumes by 2% on average. Its competing phases and elements may have used any of our builds. Put on one zero, their energies agreed within 0.13 meV per atom in nine of ten, but about one magnetic run in fifty ended in another state."}, "notes": ["A learned potential took the relaxation's first steps, and DFT finished it. No distortion of lower symmetry was looked for, except any that an order of spins or orbitals brings, so the crystal may be unstable against one.", "The hull is built from a list of measured and predicted phases of these elements, in the same method. Most of those were relaxed by a learned potential and then loosely by DFT, which in a few left the potential's cell as it was.", "In our tests the cohesive energies of 22 transition metals missed by 0.4 eV per atom on average, and a compound carries its elements' errors in proportion.", "The states at the Fermi level are averaged over about 0.1 eV.", "A label such as Ti1 counts that element's sites, in the structure's order.", "The formation energy is relative to ω-Ti (lower in r²SCAN than its usual form), ferromagnetic bcc Fe and ferromagnetic fcc Ni.", "Our list of phases has no other structure of this formula, so none was compared.", "r²SCAN puts the magnetic metals Cr, Fe and Co too low in energy beside many of their compounds, so one that has been made can seem unstable, most of all where that element is among its competing phases. In our tests, the formation energies of CoSb, Co₂P, Zr₂Co, HfCo₂, FeGe, FeSi and Cr₃Si lay about 0.1 to 0.2 eV per atom above measured ones, but those of Pt's alloys with Cr or Fe (CrPt₃, FePt, FePt₃ and Fe₃Pt) lay about as far below.", "r²SCAN can give a metal moments that are too large, or that the real one lacks, and can choose the wrong order."], "structure": {"cell": {"a": 2.996, "b": 4.214, "c": 8.4}, "sites": [["Ti", "1a", 0, 0, 0], ["Ti", "1c", 0, 0, 0.5], ["Ti", "2r", 0, 0.5, 0.2445], ["Fe", "1f", 0.5, 0.5, 0], ["Fe", "2s", 0.5, 0, 0.2539], ["Ni", "1h", 0.5, 0.5, 0.5]], "relaxed_in": "r²SCAN", "before_relaxation": {"source": "a calculated one from the Alexandria database", "space_group": "Pmmm", "cell": {"a": 2.951, "b": 4.217, "c": 8.395}, "sites": [["Ti", "1a", 0, 0, 0], ["Ti", "1c", 0, 0, 0.5], ["Ti", "2r", 0, 0.5, 0.2455], ["Fe", "1f", 0.5, 0.5, 0], ["Fe", "2s", 0.5, 0, 0.2494], ["Ni", "1h", 0.5, 0.5, 0.5]]}}, "values": {"formation_energy_eV_per_atom": -0.255, "energy_above_hull_meV_per_atom": 17, "cohesive_energy_eV_per_atom": 4.93, "band_gap_eV": 0.0, "states_at_fermi_level_per_eV_per_atom": 0.54, "unenhanced_sommerfeld_coefficient_mJ_per_K2_per_mol_of_atoms": 1.27, "density_g_per_cm3": 6.54, "volume_Å3_per_atom": 13.26, "magnetic_order": "ferrimagnetic", "kind_of_order_is_decided_in_this_method": true, "net_moment_μB_per_formula_unit": 1.45, "dimensions_of_bonding": 3, "is_polar": false, "nearest_neighbours_Å": {"Ti–Fe": 2.54, "Ti–Ni": 2.59}, "neighbours": {"Ti1": "8 Fe (4 at 2.59 and 4 at 2.61 Å) and 6 Ti (4 at 2.94 and 2 at 3.00 Å)", "Ti2": "4 Fe at 2.55 Å, 4 Ni at 2.59 Å and 6 Ti (2 at 3.00 and 4 at 3.01 Å)", "Ti3": "6 Fe (2 at 2.54 and 4 at 2.59 Å), 2 Ni at 2.62 Å and 6 Ti (2 at 2.94, 2 at 3.00 and 2 at 3.01 Å)", "Fe1": "8 Ti (4 at 2.54 and 4 at 2.59 Å) and 6 Fe at 3.00 Å", "Fe2": "8 Ti (2 at 2.55, 4 at 2.59 and 2 at 2.61 Å), 2 Ni at 2.95 Å and 4 Fe at 3.00 Å", "Ni": "8 Ti (4 at 2.59 and 4 at 2.62 Å), 4 Fe at 2.95 Å and 2 Ni at 3.00 Å"}, "lowest_mixture_of_other_formulas": [{"formula": "TiFe", "space_group": "Pm-3m", "share_of_atoms": 0.75, "formation_energy_eV_per_atom": -0.228, "structure_is_from": "the Materials Project"}, {"formula": "TiNi", "space_group": "Cmcm", "share_of_atoms": 0.25, "formation_energy_eV_per_atom": -0.4, "structure_is_from": "the Materials Project"}], "energy_above_that_mixture_meV_per_atom": 17}, "run_times": {"relaxation_and_ground_state": ["The learned potential PET-OMat, first guess at the structure, which DFT may not use (8 atoms): 10 s on 4 vCPUs (AMD EPYC).", "r²SCAN single point, 4 runs (8 atoms, spin-polarised): from 25 s (80 k-points) to 60 s (378 k-points, light settings) on 4 vCPUs (AMD EPYC), summing to 3.0 min.", "r²SCAN single point, 2 runs (16 atoms, spin-polarised, light settings): 2.0 min (240 k-points) and 6.7 min (224 k-points) on 16 vCPUs (AMD EPYC).", "r²SCAN relaxation, 5 runs (spin-polarised): from 18 s (8 atoms, 800 k-points, 5 steps) to 35 s (16 atoms, 189 k-points, 6 steps) on 16 vCPUs (AMD EPYC), summing to 2.2 min.", "r²SCAN single point, 30 runs (8 atoms, light settings): from 11 s (420 k-points) to 49 s (420 k-points, spin-polarised) on 4 vCPUs (AMD EPYC), summing to 15 min.", "r²SCAN single point, 28 runs (spin-polarised): from 13 s (16 atoms, 220 k-points, light settings) to 1.8 min (16 atoms, 240 k-points, light settings) on 16 vCPUs (AMD EPYC), summing to 13 min.", "r²SCAN single point with band energies (8 atoms, 768 k-points, bands at 366 k-points, spin-polarised): 30 s on 16 vCPUs (AMD EPYC).", "Together these used 7.7 vCPU-hours."]}}